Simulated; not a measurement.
{"series": "Wet etching by HCl, with 3 further water molecules: M(OH)₂F–OM(OH)₃", "what_changes": "the element M", "about": "These values are gathered from the members' own records, and the series may have further members that aren't given here. A pair of members is compared in the methods that have both. The methods disagree on it if two put it in opposite orders, each by more than any stated margin, and it's otherwise too close to tell if one is within that margin. Signs are counted likewise. A percentage is null where the mean size is within the margin. Agreement between methods doesn't show that they're right.", "quantities": [{"quantity": "the free-energy barrier at 25 °C, in kJ/mol, as the largest rise from the separate reactants, their complex or an intermediate", "methods_and_checks": ["Each cluster is a free molecule, whose name gives the bond that breaks after a dash, or as atoms 1 and 2 of its SMILES, and one step's rate isn't a film's etch rate. The functionals' values are def2-TZVPD single points by PySCF 2.15.1, in SMD water unless another continuum is named, on B3LYP-D4's structures, which a learned potential proposed, and with B3LYP-D4's vibrations. Any CCSD(T) is Psi4 1.11's DLPNO, with MP2's correction to the basis limit and ωB97M-V's solvation. The separate reactants are the cluster alone, and the etchant with its waters, each at 1 mol/L but for water, which is pure. Every method's barrier is along the path whose top is the lowest found by ωB97M-V, though it may start from a minimum beside that path, and every method's highest free energy is on that same path, which needn't be the lowest by the other methods. These calculations missed their check against measurements. ωB97M-V's barriers are 13 kJ/mol (17%) off on average for molecules in water, and order 49 of 53 clearly different pairs rightly, but its differences are about as far off as the measured ones are large. Against films' etch rates it's 27 kJ/mol (30%) off for Si, Ge and their compounds, and 44 (54%) too low for metals' oxides. It orders only 24 of 35 clear pairs of films rightly, and wrongly makes nitride faster than silica in dilute HF, and Ge slower than Si in H₂O₂.", "The etchant's parts start together, and the cost of bringing them together from a dilute bath is left out.", {"for": ["Sn(OH)₂F–OSn(OH)₃", "Ti(OH)₂F–OTi(OH)₃", "Zr(OH)₂F–OZr(OH)₃", "Hf(OH)₂F–OHf(OH)₃"], "about": "A metal starts with at most four neighbours here, fewer than it has in many solids, and so may react far more easily than its film. Its levels include its uptake of water, which is taken to be fast, so they aren't like for like with a nonmetal's. It can take up only the case's own few waters, which it shares with any second metal, so it may still have too few."}], "members": [{"member": "Si(OH)₂F–OSi(OH)₃", "note": "Associative. Its zero leaves out the coming together of Cl⁻ and H₃O⁺ from a dilute bath, whose free energy is +22 kJ/mol by ωB97M-V at 1 mol/L, from three waters round each.", "ωB97M-V": 80.3, "PBE0-D3(BJ)": 91.7, "r²SCAN-D4": 91.4, "LC-ωPBE-D3(BJ)": 84.1, "ωB97M-V in C-PCM": 78.4}, {"member": "Ge(OH)₂F–OGe(OH)₃", "note": "Associative. Its zero leaves out the coming together of Cl⁻ and H₃O⁺ from a dilute bath, whose free energy is +22 kJ/mol by ωB97M-V at 1 mol/L, from three waters round each.", "ωB97M-V": 25.6, "PBE0-D3(BJ)": 28.8, "r²SCAN-D4": 31.2, "LC-ωPBE-D3(BJ)": 32.9}, {"member": "Sn(OH)₂F–OSn(OH)₃", "note": "Binding first. Its zero leaves out the coming together of Cl⁻ and H₃O⁺ from a dilute bath, whose free energy is +22 kJ/mol by ωB97M-V at 1 mol/L, from three waters round each.", "ωB97M-V": 49.8, "PBE0-D3(BJ)": 46.2, "r²SCAN-D4": 48.4, "LC-ωPBE-D3(BJ)": 50.3, "ωB97M-V in C-PCM": 51.3}, {"member": "Ti(OH)₂F–OTi(OH)₃", "note": "Binding first. Its zero leaves out the coming together of Cl⁻ and H₃O⁺ from a dilute bath, whose free energy is +22 kJ/mol by ωB97M-V at 1 mol/L, from three waters round each. Its record lists a doubt.", "ωB97M-V": 41.9, "r²SCAN-D4": 45.9}, {"member": "Zr(OH)₂F–OZr(OH)₃", "note": "Binding first. Its zero leaves out the coming together of Cl⁻ and H₃O⁺ from a dilute bath, whose free energy is +22 kJ/mol by ωB97M-V at 1 mol/L, from three waters round each.", "ωB97M-V": 54.4, "PBE0-D3(BJ)": 48.6, "r²SCAN-D4": 53.2, "LC-ωPBE-D3(BJ)": 52.8, "ωB97M-V in C-PCM": 66.6}, {"member": "Hf(OH)₂F–OHf(OH)₃", "note": "Binding first. Its zero leaves out the coming together of Cl⁻ and H₃O⁺ from a dilute bath, whose free energy is +22 kJ/mol by ωB97M-V at 1 mol/L, from three waters round each.", "ωB97M-V": 57.3, "PBE0-D3(BJ)": 49.9, "r²SCAN-D4": 51.0, "LC-ωPBE-D3(BJ)": 56.5, "ωB97M-V in C-PCM": 69.3}]}, {"quantity": "the path's highest free energy above the separate reactants at 25 °C, in kJ/mol", "methods_and_checks": ["Each cluster is a free molecule, whose name gives the bond that breaks after a dash, or as atoms 1 and 2 of its SMILES, and one step's rate isn't a film's etch rate. The functionals' values are def2-TZVPD single points by PySCF 2.15.1, in SMD water unless another continuum is named, on B3LYP-D4's structures, which a learned potential proposed, and with B3LYP-D4's vibrations. Any CCSD(T) is Psi4 1.11's DLPNO, with MP2's correction to the basis limit and ωB97M-V's solvation. The separate reactants are the cluster alone, and the etchant with its waters, each at 1 mol/L but for water, which is pure. Every method's barrier is along the path whose top is the lowest found by ωB97M-V, though it may start from a minimum beside that path, and every method's highest free energy is on that same path, which needn't be the lowest by the other methods. These calculations missed their check against measurements. ωB97M-V's barriers are 13 kJ/mol (17%) off on average for molecules in water, and order 49 of 53 clearly different pairs rightly, but its differences are about as far off as the measured ones are large. Against films' etch rates it's 27 kJ/mol (30%) off for Si, Ge and their compounds, and 44 (54%) too low for metals' oxides. It orders only 24 of 35 clear pairs of films rightly, and wrongly makes nitride faster than silica in dilute HF, and Ge slower than Si in H₂O₂.", "The etchant's parts start together, and the cost of bringing them together from a dilute bath is left out.", {"for": ["Sn(OH)₂F–OSn(OH)₃", "Ti(OH)₂F–OTi(OH)₃", "Zr(OH)₂F–OZr(OH)₃", "Hf(OH)₂F–OHf(OH)₃"], "about": "A metal starts with at most four neighbours here, fewer than it has in many solids, and so may react far more easily than its film. Its levels include its uptake of water, which is taken to be fast, so they aren't like for like with a nonmetal's. It can take up only the case's own few waters, which it shares with any second metal, so it may still have too few."}], "members": [{"member": "Si(OH)₂F–OSi(OH)₃", "ωB97M-V": 80.3, "PBE0-D3(BJ)": 84.9, "r²SCAN-D4": 85.9, "LC-ωPBE-D3(BJ)": 84.1, "ωB97M-V in C-PCM": 78.4}, {"member": "Ge(OH)₂F–OGe(OH)₃", "ωB97M-V": 25.6, "PBE0-D3(BJ)": 28.8, "r²SCAN-D4": 27.6, "LC-ωPBE-D3(BJ)": 32.9}, {"member": "Sn(OH)₂F–OSn(OH)₃", "ωB97M-V": -87.2, "PBE0-D3(BJ)": -65.2, "r²SCAN-D4": -88.3, "LC-ωPBE-D3(BJ)": -79.8, "ωB97M-V in C-PCM": -97.4}, {"member": "Ti(OH)₂F–OTi(OH)₃", "ωB97M-V": -1.7, "r²SCAN-D4": 8.2}, {"member": "Zr(OH)₂F–OZr(OH)₃", "ωB97M-V": -74.1, "PBE0-D3(BJ)": -46.5, "r²SCAN-D4": -60.5, "LC-ωPBE-D3(BJ)": -70.1, "ωB97M-V in C-PCM": -117.7}, {"member": "Hf(OH)₂F–OHf(OH)₃", "ωB97M-V": -100.1, "PBE0-D3(BJ)": -71.0, "r²SCAN-D4": -85.6, "LC-ωPBE-D3(BJ)": -96.3, "ωB97M-V in C-PCM": -144.1}]}, {"quantity": "the free energy of the whole reaction with the neutral reagent, between separate molecules with no explicit water at 25 °C, in kJ/mol", "methods_and_checks": ["Each cluster is a free molecule, whose name gives the bond that breaks after a dash, or as atoms 1 and 2 of its SMILES, and one step's rate isn't a film's etch rate. The functionals' values are def2-TZVPD single points by PySCF 2.15.1, in SMD water unless another continuum is named, on B3LYP-D4's structures, which a learned potential proposed, and with B3LYP-D4's vibrations. Any CCSD(T) is Psi4 1.11's DLPNO, with MP2's correction to the basis limit and ωB97M-V's solvation. The separate reactants are the cluster alone, and the etchant with its waters, each at 1 mol/L but for water, which is pure.", "Against eight measured equilibria, ωB97M-V's net reactions are 28 kJ/mol (109%) too favourable for the four in which HF replaces a borate's OH, and 6 (47%) off on average for the rest."], "members": [{"member": "Si(OH)₂F–OSi(OH)₃", "ωB97M-V": 18.6, "PBE0-D3(BJ)": 14.2, "r²SCAN-D4": 17.5, "LC-ωPBE-D3(BJ)": 18.8, "CCSD(T)": 21.2, "ωB97M-V in C-PCM": 25.6}, {"member": "Ge(OH)₂F–OGe(OH)₃", "ωB97M-V": -29.1, "PBE0-D3(BJ)": -33.9, "r²SCAN-D4": -30.9, "LC-ωPBE-D3(BJ)": -27.5, "CCSD(T)": -26.7, "ωB97M-V in C-PCM": -21.1}, {"member": "Sn(OH)₂F–OSn(OH)₃", "ωB97M-V": -59.3, "PBE0-D3(BJ)": -62.9, "r²SCAN-D4": -58.6, "LC-ωPBE-D3(BJ)": -56.6, "CCSD(T)": -53.9, "ωB97M-V in C-PCM": -54.0}, {"member": "Ti(OH)₂F–OTi(OH)₃", "ωB97M-V": -16.5, "PBE0-D3(BJ)": -18.0, "r²SCAN-D4": -16.9, "LC-ωPBE-D3(BJ)": -13.8, "CCSD(T)": -13.2, "ωB97M-V in C-PCM": -13.6}, {"member": "Zr(OH)₂F–OZr(OH)₃", "ωB97M-V": -28.5, "PBE0-D3(BJ)": -29.8, "r²SCAN-D4": -27.7, "LC-ωPBE-D3(BJ)": -26.6, "CCSD(T)": -22.6, "ωB97M-V in C-PCM": -31.7}, {"member": "Hf(OH)₂F–OHf(OH)₃", "ωB97M-V": -29.3, "PBE0-D3(BJ)": -31.6, "r²SCAN-D4": -29.2, "LC-ωPBE-D3(BJ)": -28.6, "CCSD(T)": -22.2, "ωB97M-V in C-PCM": -33.4}], "agreement": {"margin": 4.0, "all methods": {"on_each_member's_sign": {"agree": 6, "disagree": 0}, "on_each_pair's_order": {"agree": 12, "disagree": 2, "too_close_to_tell": 1}}, "PBE0-D3(BJ) against ωB97M-V": {"on_each_member's_sign": {"agree": 6, "disagree": 0}, "on_each_pair's_order": {"agree": 12, "disagree": 0, "too_close_to_tell": 3}, "mean_difference": -2.98, "mean_absolute_difference_as_percent_of_the_mean_size": 9.9, "mean_absolute_difference_in_changes_between_members_as_percent_of_their_mean_size": 6.4}, "r²SCAN-D4 against ωB97M-V": {"on_each_member's_sign": {"agree": 6, "disagree": 0}, "on_each_pair's_order": {"agree": 12, "disagree": 0, "too_close_to_tell": 3}, "mean_difference": -0.283, "mean_absolute_difference_as_percent_of_the_mean_size": 2.7, "mean_absolute_difference_in_changes_between_members_as_percent_of_their_mean_size": 4.4}, "LC-ωPBE-D3(BJ) against ωB97M-V": {"on_each_member's_sign": {"agree": 6, "disagree": 0}, "on_each_pair's_order": {"agree": 12, "disagree": 0, "too_close_to_tell": 3}, "mean_difference": 1.63, "mean_absolute_difference_as_percent_of_the_mean_size": 5.4, "mean_absolute_difference_in_changes_between_members_as_percent_of_their_mean_size": 4.4}, "CCSD(T) against ωB97M-V": {"on_each_member's_sign": {"agree": 6, "disagree": 0}, "on_each_pair's_order": {"agree": 12, "disagree": 0, "too_close_to_tell": 3}, "mean_difference": 4.45, "mean_absolute_difference_as_percent_of_the_mean_size": 14.7, "mean_absolute_difference_in_changes_between_members_as_percent_of_their_mean_size": 8.3}, "ωB97M-V in C-PCM against ωB97M-V": {"on_each_member's_sign": {"agree": 6, "disagree": 0}, "on_each_pair's_order": {"agree": 12, "disagree": 0, "too_close_to_tell": 3}, "mean_difference": 2.65, "mean_absolute_difference_as_percent_of_the_mean_size": 16.8, "mean_absolute_difference_in_changes_between_members_as_percent_of_their_mean_size": 21.8}}}]}